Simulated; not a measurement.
{"what": "Modifying a surface, as before an etch: added F, on bare Mo(211)", "coverage": "24 F atoms in the cell, which is 24.8 per nm², or 3 for each (1×1) cell of the unreconstructed face", "series": "The coverage changes, through 1, 2, 4, 6, 8, 12, 16 and 24 in the cell.", "method": "Plane-wave PAW DFT in our DFT code, with a smooth cutoff centred on 570 eV, a shifted 3×4 mesh, a dipole correction, and Gaussian smearing of 0.2 eV, extrapolated to zero. Slabs and gases were relaxed in r²SCAN+rVV10. RPBE and rev-vdW-DF2 are single points on the r²SCAN+rVV10 structures and lattice, and of those only rev-vdW-DF2 has dispersion. The cell keeps the untreated lattice, so a modified layer can be strained. Energies have no zero-point, thermal or spin–orbit terms, and none is a barrier. Each slab's energy had a search for lower electronic states, spin-polarised ones included. Each gas is the lowest of a few shapes, in each functional's own lowest spin, which needn't be the measured ground state.", "starting_surface": "Mo₆₄, over 96.8 Å². The slab was cut from the bulk crystal, with 8 atomic layers. The lowest 3 are held at the bulk's places.", "search": "Basin hopping with short anneals, on the learned potentials PET-MAD-XS and PET-MAD-S (1.6), which have no spin, tried 17,744 structures, with the added atoms on the surface, in its bonds and beneath it. From the lowest, 400 more were tried on another learned potential. The lowest structures with other added elements were also tried here, first on a learned potential. The surface's own atoms could move, but none was added or lost. A structure didn't count if a molecule had come off, if two like added atoms had bonded, if one lay among the held atoms, or if it stood over 6 Å above the starting top. DFT calculated 8 of them and relaxed 8, with PET-MAD-S choosing the optimiser's steps. 12 others went uncalculated, for want of time. The lowest in this cell needn't be the real surface's form, nor one that it can reach.", "known_errors": "This kind's check against measurements passed for structures, and missed for energies and levels. In r²SCAN+rVV10, 25 bond lengths of adatoms on metals, Si and Ge were off by a mean 1.3% (0.03 Å), and the commonest site was right in all 30 layers, though for I on Ni(100) the lowest structure was a rebuilt one, and not the measured overlayer. It overbound H, O, Cl and I on metals by a mean 12% of the bond to the free atom (0.41 eV in 14 cases, against a mark of 8%), and by 28% in the four with a halogen. On those 14, rev-vdW-DF2 erred by 12% and RPBE by 5%. They take the lowest calculated coverage, which can be below the measured one. In r²SCAN+rVV10, eight changes of a work function, ionisation energy or electron affinity were off by a mean 38% (0.51 eV, against a mark of 25%), and 11 of 12 measured signs were right. The largest error was 87% (2.6 eV), for O on diamond, where the search found a rebuilt layer that the real surface needn't have. Against nine measured enthalpies of reactions among main-group gases, the bare electronic energies were off by a mean 2% (0.16 eV) in r²SCAN+rVV10, 8% in RPBE, 5% in rev-vdW-DF2 and 2% in HSE06. Against four of tungsten's fluorides, which also lack spin–orbit coupling, r²SCAN+rVV10 overbound by a mean 7% (0.9 eV). Removal energies haven't been checked against measurements, and aren't etch rates. They can jump by several eV between coverages, with how well the hole heals. Of about 1,600 whose remaining atoms another calculation also reached, a fifth were over 10% lower with the rest in its lowest known form. RPBE's removal energies can be far below the others'. In one test each on Si, TiN and HfO₂, relaxing the slabs in RPBE at its own volume raised them by 1, 5 and 19% (up to 0.65 eV), which closed under a fifth of that difference. A second search, twice as hard and from another seed, ended over 0.05 eV a cell above or below the first in 3 of 78 plain overlayers, and in 33 of 76 rebuilt layers. Those 33 differed by a median 3% of the mean reaction energy (0.04 eV), and four by over 10%. On the same structures and one k-point, VASP differed from our DFT code by a mean 0.7% in both 173 reaction energies (0.01 eV) and 100 removal energies (0.03 eV). Lower structures can still have been missed. A rebuilt layer's shift of levels depends on the structure that its search ended in, which all the methods share. In 76 such layers a second search moved it by a mean 22% (0.24 eV) in r²SCAN+rVV10, and by up to 2 eV, with a change of sign. It moved 78 plain overlayers' shifts by a mean 4%, and seven of those by 0.05 to 0.5 eV.", "doubts": ["Some of these results are doubtful; see the notes after them."], "lowest_structure_in_r²SCAN+rVV10": "Back bonds broken in the cell: 9. Added atoms that lie beneath a neighbour: 3. Atoms other than H, N, O, S and halogens that lie over 1.2 Å from the starting places that they best match: 2 Mo (up to 3.6 Å; 2 lifted by over 1.5 Å, and at most 3.5).", "reaction_energies_eV (negative is downhill)": [{"reaction": "1/2 F₂(g) → F(surface)", "mean_from_the_starting_surface": {"r²SCAN+rVV10": -3.8, "RPBE": -3.23, "rev-vdW-DF2": -3.54}, "methods_on_its_sign": "they agree", "mean_from_16_to_24_in_the_cell": {"r²SCAN+rVV10": -3.09, "RPBE": -2.82, "rev-vdW-DF2": -2.91}}, {"reaction": "F(g) → F(surface)", "mean_from_the_starting_surface": {"r²SCAN+rVV10": -4.66, "RPBE": -4.21, "rev-vdW-DF2": -4.71}, "methods_on_its_sign": "they agree"}, {"reaction": "HF(g) → F(surface) + 1/2 H₂(g)", "mean_from_the_starting_surface": {"r²SCAN+rVV10": -0.99, "RPBE": -0.54, "rev-vdW-DF2": -0.83}, "methods_on_its_sign": "they agree"}], "taking_off_an_atom": {"about": "The energy to take one atom of the surface into the gas, alone or with ligands from within 5 Å. PET-MAD-S ranked up to 12 unlike atoms that have enough within that reach, mostly with only their own and the nearest others, and DFT relaxed what the easiest of those left behind. That had no further search, so each value is an upper bound on its reaction's energy in this cell. A lone atom was taken from a modified site. Bonds and moves are net changes, since a like atom can drop into the hole. Only these products were tried.", "from_this_surface": [{"leaves_as": "MoF₄(g)", "its_unpaired_electrons_in_r²SCAN+rVV10": 2, "energy_eV": {"r²SCAN+rVV10": 2.46, "RPBE": 1.08, "rev-vdW-DF2": 2.11}, "methods_on_the_sign": "they agree", "bonds_cut": {"Mo–F": 2}, "its_ligands": "It had 4 of its 4 ligands already.", "atoms_tried": 7, "largest_move_of_the_rest_Å": 0.64}, {"leaves_as": "MoF₆(g)", "its_unpaired_electrons_in_r²SCAN+rVV10": 0, "energy_eV": {"r²SCAN+rVV10": 2.01, "RPBE": 0.17, "rev-vdW-DF2": 1.37}, "methods_on_the_sign": "they agree", "bonds_cut": {"Mo–F": 3}, "its_ligands": "It had 6 of its 6 ligands, but by the net change it left 1 of those behind, and took 1 from other atoms.", "atoms_tried": 7, "largest_move_of_the_rest_Å": 1.24}], "from_the_starting_surface": [{"leaves_as": "Mo(g)", "its_unpaired_electrons_in_r²SCAN+rVV10": 6, "energy_eV": {"r²SCAN+rVV10": 7.0, "RPBE": 6.47, "rev-vdW-DF2": 7.65}, "methods_on_the_sign": "they agree", "bonds_cut": {"Mo–Mo": 5}, "atoms_tried": 3, "largest_move_of_the_rest_Å": 0.06, "doubts": ["Some of these results are doubtful; see the notes after them."], "notes_on_the_results": {"doubts": ["It's magnetic in r²SCAN+rVV10 (1.6 μB over all atoms) but hardly or not at all in RPBE, so that may be r²SCAN's known excess of magnetism.", "In r²SCAN+rVV10 the program warned of: unconfirmed state.", "In RPBE the program warned of: unconfirmed state.", "In rev-vdW-DF2 the program warned of: unconfirmed state."]}}]}, "the_modified_layer": {"about": "All in r²SCAN+rVV10, as means over each group. For the surface's own atoms, two numbers are the values before and after the modification. Bonds are judged by distance. A back bond joins two of the starting surface's atoms, other than H and terminal groups, and counts as broken once it's 25% longer or another atom has gone into it. ICOHP (more negative for a stronger covalent bond, and not a bond energy) and the bond order ICOBI come from our DFT code's own, still provisional projection, and compare only between bonds of the same elements. Bader's charges are left out where their basins are in doubt. Löwdin's depend on the projection, and show only trends.", "added_atoms": [{"atoms": "9 F, bonded to 2 Mo", "height_over_those_Å": 1.48, "Bader_charge_e": -0.66, "Löwdin_charge_e": -0.45, "F–Mo": {"length_Å": 2.076, "range_Å": [2.01, 2.17], "ICOHP_eV": -2.84, "ICOBI": 0.32}}, {"atoms": "8 F, bonded to 1 Mo", "height_over_those_Å": 0.43, "Bader_charge_e": -0.55, "Löwdin_charge_e": -0.35, "F–Mo": {"length_Å": 1.825, "ICOHP_eV": -6.41, "ICOBI": 0.88}}, {"atoms": "4 F, bonded to 3 Mo", "height_over_those_Å": 1.24, "Bader_charge_e": -0.69, "Löwdin_charge_e": -0.43, "F–Mo": {"length_Å": 2.175, "range_Å": [2.06, 2.35], "ICOHP_eV": -2.18, "ICOBI": 0.23}}, {"atoms": "3 F, bonded to 2 Mo, with at least one of those over 0.6 Å above it", "height_over_those_Å": -0.36, "Bader_charge_e": -0.71, "Löwdin_charge_e": -0.51, "F–Mo": {"length_Å": 2.08, "range_Å": [2.04, 2.14], "ICOHP_eV": -2.94, "ICOBI": 0.32}}], "lowest_and_highest_added_atom_over_the_starting_top_Å": [-0.24, 5.25], "mean_distance_to_the_nearest_like_added_atom_Å": {"F": 2.58}, "the_surface's_atoms": [{"atoms": "6 Mo, bonded to 1 F of the added atoms", "rise_Å": -0.04, "Bader_charge_e": [0.06, 0.28], "change_of_Löwdin_charge_e": 0.19, "back_bonds_an_atom": {"before": 7.2, "kept": 6.8, "broken": 0.3}, "kept_back_bonds": {"to": "Mo", "length_Å": [2.71, 2.708], "ICOHP_eV": [-2.08, -2.07], "ICOBI": [0.535, 0.545]}}, {"atoms": "4 Mo, bonded to 2 F of the added atoms", "rise_Å": 0.0, "Bader_charge_e": [-0.05, 0.55], "change_of_Löwdin_charge_e": 0.46, "back_bonds_an_atom": {"before": 6.0, "kept": 5.5, "broken": 0.5}, "kept_back_bonds": {"to": "Mo", "length_Å": [2.683, 2.701], "ICOHP_eV": [-2.29, -2.08], "ICOBI": [0.624, 0.577]}}, {"atoms": "2 Mo, bonded to 3 F of the added atoms", "rise_Å": 0.09, "Bader_charge_e": [-0.05, 0.75], "change_of_Löwdin_charge_e": 0.59, "back_bonds_an_atom": {"before": 6.0, "kept": 5.0, "broken": 1.0}, "kept_back_bonds": {"to": "Mo", "length_Å": [2.679, 2.706], "ICOHP_eV": [-2.29, -2.15], "ICOBI": [0.627, 0.611]}}, {"atoms": "3 Mo, bonded to 4 F of the added atoms", "rise_Å": 0.22, "Bader_charge_e": [-0.16, 1.1], "change_of_Löwdin_charge_e": 0.89, "back_bonds_an_atom": {"before": 5.0, "kept": 4.7, "broken": 0.3}, "kept_back_bonds": {"to": "Mo", "length_Å": [2.639, 2.74], "ICOHP_eV": [-2.6, -1.91], "ICOBI": [0.753, 0.549]}}, {"atoms": "2 lifted Mo, bonded to 6 F of the added atoms", "rise_Å": 3.49, "Bader_charge_e": [-0.16, 2.91], "change_of_Löwdin_charge_e": 2.04, "size_of_the_Hirshfeld_moment_μB": [0.01, 0.79], "back_bonds_an_atom": {"before": 5.0, "kept": 0.0, "broken": 5.0}}], "broken_back_bonds_in_the_cell": 9, "the_cell's_net_and_summed_absolute_moments_μB": {"before": [0.0, 1.5], "after": [-0.6, 2.7]}}, "levels_eV": {"work_function_before_and_after": {"r²SCAN+rVV10": [4.2, 6.58], "RPBE": [3.93, 6.15], "rev-vdW-DF2": [4.35, 6.43]}, "its_change": {"r²SCAN+rVV10": 2.38, "RPBE": 2.22, "rev-vdW-DF2": 2.08}}, "other_structures": {"others_that_r²SCAN+rVV10_relaxed_to_within_0.01_to_0.2_eV_a_cell": 3, "some_with_other_sites_or_bonds (which needn't be the next lowest)": [{"r²SCAN+rVV10_energy_above_this_one_eV_a_cell": 0.03, "added_atoms": "8 F bonded to 1 Mo; 8 F bonded to 2 Mo; 6 F bonded to 3 Mo; 2 F bonded to 2 Mo, with at least one of those over 0.6 Å above it. Broken bonds of the surface's own: 9."}, {"r²SCAN+rVV10_energy_above_this_one_eV_a_cell": 0.07, "added_atoms": "9 F bonded to 2 Mo; 6 F bonded to 3 Mo; 4 F bonded to 1 Mo; 4 F bonded to 2 Mo, with at least one of those over 0.6 Å above it; 1 F bonded to 3 Mo, with at least one of those over 0.6 Å above it. Broken bonds of the surface's own: 8."}]}, "structure": {"about": "Relaxed in r²SCAN+rVV10, in Cartesian Å, and without its 32 deepest atoms.", "cell": [[10.891, 0.0, 0.0], [0.0, 8.893, 0.0], [0.0, 0.0, 28.0]], "added": ["F 0.82 4.28 16.03", "F 8.96 4.87 15.99", "F 3.18 4.20 14.83", "F 6.75 5.52 14.69", "F 8.09 3.12 14.14", "F 1.23 2.46 14.03", "F 1.33 6.03 13.98", "F 9.13 6.53 13.85", "F 10.34 4.29 13.70", "F 5.06 4.72 12.54", "F 10.40 8.83 12.54", "F 7.58 0.01 12.50", "F 4.94 8.81 12.43", "F 2.30 8.86 12.42", "F 2.15 4.21 12.38", "F 7.76 4.93 12.29", "F 4.01 2.46 11.74", "F 6.76 2.61 11.72", "F 9.18 2.06 11.70", "F 3.30 6.31 11.40", "F 0.80 2.05 11.35", "F 0.63 6.82 11.31", "F 8.78 6.94 11.27", "F 10.43 4.27 10.54"], "others": ["Mo 1.43 4.24 14.30", "Mo 8.41 4.90 14.23", "Mo 8.99 0.16 11.03", "Mo 0.82 0.01 10.98", "Mo 3.69 4.33 10.98", "Mo 6.28 0.01 10.92", "Mo 6.24 4.45 10.87", "Mo 3.61 0.05 10.85", "Mo 9.95 2.34 9.80", "Mo 7.19 6.70 9.72", "Mo 7.24 2.22 9.69", "Mo 4.52 2.17 9.68", "Mo 4.56 6.72 9.67", "Mo 1.85 6.72 9.60", "Mo 9.98 6.64 9.60", "Mo 1.86 2.15 9.53", "Mo 10.86 8.87 8.46", "Mo 2.76 4.45 8.44", "Mo 0.03 4.45 8.43", "Mo 8.21 0.03 8.43", "Mo 5.49 4.44 8.41", "Mo 8.19 4.45 8.39", "Mo 2.71 8.89 8.38", "Mo 5.47 0.00 8.38", "Mo 9.09 2.22 7.19", "Mo 9.09 6.67 7.17", "Mo 0.92 2.23 7.17", "Mo 6.37 6.68 7.16", "Mo 0.95 6.66 7.15", "Mo 6.36 2.23 7.14", "Mo 3.67 6.65 7.13", "Mo 3.67 2.23 7.10"]}, "notes_on_the_results": {"doubts": ["Of the starting surface: It's magnetic in r²SCAN+rVV10 (1.5 μB over all atoms) but hardly or not at all in RPBE, so that may be r²SCAN's known excess of magnetism."]}, "run_times": ["r²SCAN+rVV10 relaxation of the starting surface in our DFT code, with other functionals' single points (64 atoms): 2,673 s on 32 vCPUs (AMD EPYC).", "r²SCAN+rVV10 relaxations of a gas in our DFT code, with other functionals' single points, 7 runs (1 to 7 atoms): 29 to 1,851 s each on 8 vCPUs (AMD EPYC).", "relaxations with the treatment undone, on the learned potential PET-MAD-S (1.6): 41 s on 32 vCPUs (AMD EPYC 9755).", "r²SCAN+rVV10 relaxations of the surfaces that products leave behind, in our DFT code, with other functionals' single points, 2 runs (63 to 81 atoms): 2,198 to 22,733 s each on 32 vCPUs (AMD EPYC).", "basin hopping on the learned potentials PET-MAD-XS and PET-MAD-S (1.6), 2 runs (88 atoms): 1,971 to 2,103 s each on 16 vCPUs (AMD EPYC, Intel Xeon).", "random changes to structures, with no calculation, 2 runs: 7 s each on 4 vCPUs (Intel Xeon).", "relaxations with a learned potential, and not DFT, 3 runs (88 atoms): 2 to 40 s each on one shared H100.", "r²SCAN+rVV10 relaxations of a coverage's candidates in our DFT code, with other functionals' single points, 2 runs (88 atoms): 17,526 to 23,359 s each on 32 vCPUs (AMD EPYC)."]}